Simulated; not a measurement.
{"formula": "DyRuB2", "space_group": "Pnma", "property": "electric field gradients and quadrupole couplings", "method": {"name": "r²SCAN", "program": "our DFT code", "known_error": "In our tests on 74 crystals, 83 quadrupole couplings of various elements lay typically 10% from the measured ones, and within 25% four times in five, though small ones can be far off."}, "notes": ["The gradients are for atoms at rest. Vzz is the tensor's principal value of largest size. A coupling is the size of eQVzz/h, for the isotope's tabulated quadrupole moment Q (Stone, IAEA, INDC(NDS)-0833, 2021).", "In our tests on five metals of lanthanides with 4f in the core, each relaxed in both codes, our DFT code's and VASP's gradients at atoms other than the lanthanide and Pt differed by up to a quarter, and small ones and their asymmetries by more.", "Any hyperfine field from the 4f moments of Dy is left out.", "The remaining notes are on the crystal's structure and ground state.", "Dy is calculated as trivalent, with its 4f electrons held in the core, so their moment and levels are left out. Its PAW file is pslibrary's, regenerated with an added f projector that was set by agreement with VASP."], "caution": "Some of these results are doubtful; see the notes after them.", "values": {"sites": {"Dy": {"Vzz_1e21_V_per_m2": null}, "Ru": {"Vzz_1e21_V_per_m2": 6.45, "asymmetry": 0.78, "isotope": "101Ru", "quadrupole_coupling_size_MHz": 71.7, "highest_NQR_line_MHz": 19.6}, "B": {"Vzz_1e21_V_per_m2": 0.28, "asymmetry": 0.86, "Vzz_axis": "at 89° to its shortest bond (to B)", "isotope": "11B", "quadrupole_coupling_size_MHz": 0.279, "highest_NQR_line_MHz": 0.156}}}, "structure": {"cell": {"a": 5.878, "b": 5.3, "c": 6.344}, "sites": [["Dy", "4c", 0.0095, 0.25, 0.1631], ["Ru", "4c", 0.1823, 0.25, 0.682], ["B", "8d", 0.1308, 0.5843, 0.4605]], "relaxed_in": "r²SCAN", "starting_structure": "a calculated one from the Materials Project"}, "ground_state": {"method": "r²SCAN", "program": "our DFT code", "energy_above_hull_meV_per_atom": 0, "magnetic_order_without_4f_moments": "none"}, "notes_on_the_results": {"notes": ["In 10²¹ V/m², Vzz comes out as +8.64 (asymmetry 0.43) at Dy. That isn't given as a value, since the 4f electrons are frozen as a round shell, which leaves out their own gradient.", "By Löwdin's projections, B's p orbital along the axis of Vzz holds 0.84 electrons, and the two across it 0.87 each on average. These counts move charge from anions to cations, so they compare only between sites with like neighbours, and to about 0.03 electron. In our tests an imbalance of under 0.2 electron followed the gradient poorly.", "At Ru, a coarser mesh of k-points may change the gradient by up to a quarter, or by 0.04 × 10²¹ V/m² where it is small.", "Where the asymmetry is near 1, Vzz's sign and axis say little."]}, "run_times": {"this_property": ["Our DFT code, r²SCAN single point with electric field gradients, 2 runs (16 atoms): 9 s (448 k-points) and 13 s (1,008 k-points) on 16 vCPUs (AMD EPYC).", "Our DFT code, r²SCAN single point (16 atoms, 448 k-points): 14 s on 16 vCPUs (AMD EPYC).", "Together these used 9.6 vCPU-minutes."]}}